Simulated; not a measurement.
{"formula": "CrSbO4", "space_group": "P2_1/c", "property": "altermagnetism and spin splitting", "method": {"name": "r²SCAN+U (U = 1 eV on Cr)", "program": "dft", "known_error": "Its classing of a given order agreed with a second analysis for all 137 antiferromagnets in our tests, so it is as sure as the calculated order and structure."}, "notes": ["In the calculated order, spins are opposed in all of the Cr–Cr pairs at 3.61 Å and in none at 4.61 Å. The real crystal's pattern can be another.", "The values leave out spin–orbit coupling.", "The remaining notes are on the crystal's structure and ground state.", "In our tests on oxides, the gap in r²SCAN with a U missed measured ones by 0.5 eV on average, and was about as often too wide as too narrow.", "r²SCAN+U can choose the wrong magnetic order, or give one to a crystal that really has none."], "structure": {"cell": {"a": 5.512, "b": 4.615, "c": 5.563, "beta": 112.89}, "sites": [["Cr", "2a", 0, 0, 0], ["Sb", "2d", 0.5, 0, 0.5], ["O", "4e", 0.158, 0.1936, 0.3487], ["O", "4e", 0.3467, 0.6976, 0.6551]], "relaxed_in": "r²SCAN+U (U = 1 eV on Cr)", "starting_structure": "a calculated one from the Alexandria database"}, "values": {"is_altermagnet": false, "largest_spin_moment_within_a_sphere_μB": 2.43, "best_other_order_less_best_altermagnet_meV_per_magnetic_atom": -1.4}, "ground_state": {"method": "r²SCAN+U", "program": "dft", "energy_above_hull_meV_per_atom": 0, "magnetic_order": "antiferromagnetic"}, "notes_on_the_results": {"notes": ["It isn't an altermagnet, since a translation takes one spin's atoms to the other's, which makes the two spins' bands the same at every k-point. Of the orders that were searched, the best altermagnet lies 1.4 meV per Cr higher. That compares the best order of each sort on the structure and k-points of the search's rougher runs, and so leaves out what each gains by relaxing."]}}